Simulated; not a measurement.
{"material": "amorphous SiO₂/largely crystalline HfO₂ with an oxide layer of 50% B and 50% Sr", "family": "dipole layers between amorphous silica and largely crystalline hafnia", "design": {"dopant": "B", "codopant": "Sr", "share": 50}, "added_cations_1e14_per_cm2": {"B": 3.63, "Sr": 3.63}, "method": "Learned potentials made this structure. NEP89 quenched the two films, and PET-MAD relaxed them, and then, with every mass set to 25 u, melted the middle of the stack at 5000 K, held it at 3200 K for 4.5 ps, cooled it to 1400 K in 9 ps and then to 100 K, and relaxed it. r²SCAN at 500 eV (PAW, Γ point, dipole correction) then relaxed it for up to 12 steps, towards 0.12 eV/Å. Atoms tagged 0 stayed where the potentials put them, and those tagged 2 moved as one body. The undoped stacks' and crystalline oxides' values were calculated beforehand in the DFT code, with the same PAW files. A threshold shift is the vacuum step of a blank, which is the same stack with a layer of HfO₂, less this stack's.", "check_against_measurements": "This method missed its check: for six elements, differences between mean shifts were 0.32 V off, where 0.25 was allowed and predicting no change gives 0.44. That supports a large change's direction, and not its size. The other quantities are unchecked. No measured shift was compared for B. Measured with Sr alone, in other stacks: the most negative of five caps of unknown dose (Kirsch et al., Applied Physics Letters, 2008), whose shifts were 0.25 to 0.6 V in size (Sivasubramani et al., VLSI Symposium 2007).", "limits": "There is no silicon channel, gate metal or fixed charge, and the layer was put at the interface by hand. The potentials have no explicit long-range electrostatics. PET-MAD's energies favour large dipoles more than r²SCAN's do, so it probably exaggerates differences between layers. The slab's free faces can set its gap. The melt's height is fixed by an assumed volume for each oxide, which the added thickness mostly repeats.", "note": "This is one small glass. Its step scatters from glass to glass by 0.6 to 1.2 V, depending on the layer, so only the mean of many is a prediction. A state's shares are as the DFT code divides it among the atoms, and another division would give other shares.", "zero_of_the_shifts": "The blank only adds HfO₂ to HfO₂, which should shift nothing, yet its vacuum step lies 0.26 ± 0.05 V from that of the stack with no layer, for an unknown cause. So the zero of these shifts is unsure by about that much, and those from the blank were mostly more negative than the measured ones.", "threshold_shift_of_all_cells_V": {"mean": -0.779, "standard_error": 0.09, "cells": 127, "mean_from_the_stack_with_no_layer": -0.516}, "r2SCAN": {"vacuum_step_hafnia_less_silica_eV": -1.718, "slab_gap_eV": 3.575, "highest_filled_state_shares": {"O": 0.95, "Si": 0.01, "Hf": 0.02, "Sr": 0.01, "B": 0.0}, "lowest_empty_state_shares": {"O": 0.44, "Si": 0.0, "Hf": 0.56, "Sr": 0.0, "B": 0.0}, "threshold_shift_V": 0.945, "largest_force_left_eV_per_angstrom": 0.089, "dopants": {"B": {"effective_coordination_number": 2.97, "oxygen_bond_angstrom": 1.376, "share_of_its_oxygens_on_Si": 0.09, "share_of_its_oxygens_on_Hf": 0.82}, "Sr": {"effective_coordination_number": 5.31, "oxygen_bond_angstrom": 2.555, "share_of_its_oxygens_on_Si": 0.39, "share_of_its_oxygens_on_Hf": 0.56}}, "Si_O_Si_bridges": 46, "oxygens_on_one_Si": 5, "O_O_bonds": 0}, "structure_from_the_learned_potentials": {"cell_angstrom": [10.5, 10.5, 29.0], "elements": "O O O O O O Si O O O O Si O Si O O O O O O Si Si O O O Si O O Si Si O O Si O O O Si Si O O O Si O Si O Si O O O O O Si Si Si O O Si Si O Si O Si O Si O O O Si O O O Si O O O Hf O O O Hf Hf Hf O O O Hf Hf O O O O O O O O O O O Hf O O Hf O Hf O Hf O O Hf Hf O O Hf O O Hf Hf Hf O O O O O Hf Hf Hf O O O O O O Hf O O O Hf Hf O O Hf Hf O O O O Sr O Sr O Sr O O O O B O Sr B O B B", "tags": "100011010110110101000100011010111101001101001011100110001101101100100010121122221211212212122221111112212112212121122112222121111212211211122212111111111111111111", "positions_angstrom": [[9.315, 6.596, 14.714], [0.661, 9.747, 8.239], [6.392, 0.08, 5.974], [7.056, 6.276, 7.863], [9.174, 1.028, 11.932], [6.56, 4.409, 9.692], [3.548, 4.322, 8.485], [1.179, 1.269, 13.3], [1.014, 5.761, 5.616], [2.29, 8.667, 10.227], [7.245, 5.53, 11.961], [2.032, 4.522, 5.914], [4.386, 6.925, 11.04], [6.434, 9.339, 10.012], [0.21, 8.219, 6.12], [8.57, 2.01, 9.506], [8.786, 9.761, 6.963], [3.45, 5.391, 9.627], [6.623, 9.384, 8.388], [3.448, 2.837, 9.133], [7.683, 5.137, 8.794], [3.674, 8.354, 11.059], [4.848, 4.446, 7.516], [6.923, 8.059, 6.038], [3.56, 4.6, 5.263], [10.371, 5.604, 9.406], [4.908, 4.4, 11.798], [0.083, 6.417, 8.027], [1.653, 10.032, 9.548], [8.781, 2.547, 7.988], [7.077, 8.018, 10.673], [2.528, 3.976, 11.386], [2.427, 7.35, 13.417], [3.292, 8.601, 12.672], [0.452, 0.403, 5.86], [0.186, 2.994, 11.64], [10.4, 6.648, 6.417], [6.131, 1.59, 6.541], [0.439, 4.055, 9.329], [6.471, 7.69, 13.284], [1.228, 3.154, 5.466], [1.011, 4.143, 10.885], [7.602, 1.926, 7.1], [0.953, 1.858, 6.427], [0.618, 5.782, 10.872], [5.069, 4.354, 5.909], [8.801, 5.78, 9.76], [4.883, 9.401, 10.625], [7.077, 2.76, 11.615], [2.431, 1.623, 7.036], [10.278, 2.245, 7.481], [0.312, 1.381, 11.963], [7.992, 1.544, 10.94], [3.51, 1.493, 8.228], [5.62, 2.829, 5.589], [5.017, 1.381, 7.694], [7.385, 7.166, 12.078], [6.468, 4.279, 11.312], [8.871, 6.285, 5.93], [3.618, 5.401, 11.28], [0.942, 0.492, 10.67], [7.275, 6.494, 6.272], [2.508, 3.763, 15.349], [9.75, 7.76, 13.681], [2.263, 4.556, 7.527], [8.531, 4.134, 7.856], [7.01, 0.221, 10.739], [10.399, 9.663, 6.793], [6.222, 5.468, 5.517], [3.064, 0.186, 9.038], [0.86, 7.795, 13.456], [7.186, 9.444, 6.853], [9.117, 7.403, 17.582], [4.116, 10.338, 23.725], [2.949, 6.975, 14.89], [8.979, 4.095, 20.015], [9.353, 2.691, 21.723], [7.613, 7.898, 23.679], [7.618, 10.34, 23.728], [5.864, 3.939, 23.307], [5.644, 2.103, 19.169], [7.615, 1.28, 22.202], [8.887, 4.134, 17.961], [7.79, 1.744, 20.026], [4.114, 2.645, 23.675], [2.31, 0.376, 19.254], [4.119, 6.525, 22.202], [9.366, 0.161, 21.914], [4.158, 6.714, 20.137], [4.113, 5.088, 23.733], [3.551, 9.194, 19.6], [2.359, 2.685, 21.722], [0.619, 5.085, 23.737], [9.361, 7.939, 21.722], [5.868, 0.162, 21.91], [0.356, 4.103, 19.919], [2.079, 2.23, 18.356], [0.723, 5.403, 16.744], [2.632, 5.476, 16.235], [8.146, 6.04, 20.045], [2.674, 7.88, 17.464], [5.868, 9.19, 23.3], [5.861, 2.688, 21.719], [4.962, 5.476, 18.651], [7.614, 5.09, 23.737], [2.319, 3.643, 19.641], [5.949, 7.357, 18.387], [0.609, 2.643, 23.678], [9.363, 3.94, 23.312], [5.679, 8.84, 19.594], [5.867, 5.409, 21.918], [3.947, 1.29, 20.105], [7.616, 6.528, 22.207], [0.246, 9.297, 19.294], [4.842, 1.095, 14.618], [2.369, 9.187, 23.3], [0.619, 6.522, 22.205], [9.352, 7.715, 19.497], [2.706, 5.406, 18.567], [2.375, 7.934, 21.715], [7.608, 2.646, 23.68], [4.123, 7.896, 23.673], [9.367, 5.412, 21.925], [2.4, 7.435, 19.417], [4.115, 1.276, 22.2], [9.39, 5.846, 16.507], [0.605, 6.768, 20.095], [5.852, 0.035, 18.64], [0.583, 1.167, 20.163], [0.624, 7.893, 23.672], [4.801, 2.082, 17.434], [2.367, 5.407, 21.915], [9.366, 9.191, 23.305], [2.725, 6.017, 12.553], [7.978, 9.236, 19.717], [0.617, 10.334, 23.731], [9.325, 0.326, 19.518], [5.54, 0.59, 16.371], [4.373, 3.798, 19.684], [2.364, 0.159, 21.911], [0.614, 1.275, 22.204], [2.365, 3.938, 23.308], [4.604, 5.496, 16.754], [5.868, 7.937, 21.715], [7.092, 9.794, 15.303], [6.614, 4.064, 18.575], [1.186, 1.665, 15.996], [9.232, 9.176, 14.3], [3.367, 2.756, 13.423], [7.395, 5.11, 16.493], [6.01, 7.266, 15.745], [4.417, 9.262, 16.47], [2.413, 10.264, 17.306], [7.33, 1.571, 16.904], [9.549, 1.178, 17.74], [7.554, 4.368, 17.605], [8.968, 7.505, 12.297], [5.667, 9.935, 13.14], [3.183, 9.112, 17.047], [9.083, 0.613, 15.559], [8.427, 9.99, 15.04], [8.584, 1.154, 16.751]]}, "structure_after_r2SCAN": {"cell_angstrom": [10.5, 10.5, 29.0], "elements": "O O O O O O Si O O O O Si O Si O O O O O O Si Si O O O Si O O Si Si O O Si O O O Si Si O O O Si O Si O Si O O O O O Si Si Si O O Si Si O Si O Si O Si O O O Si O O O Si O O O Hf O O O Hf Hf Hf O O O Hf Hf O O O O O O O O O O O Hf O O Hf O Hf O Hf O O Hf Hf O O Hf O O Hf Hf Hf O O O O O Hf Hf Hf O O O O O O Hf O O O Hf Hf O O Hf Hf O O O O Sr O Sr O Sr O O O O B O Sr B O B B", "tags": "100011010110110101000100011010111101001101001011100110001101101100100010121122221211212212122221111112212112212121122112222121111212211211122212111111111111111111", "positions_angstrom": [[9.492, 6.656, 14.576], [0.661, 9.747, 8.239], [6.392, 0.08, 5.974], [7.056, 6.276, 7.863], [9.214, 1.063, 11.937], [6.561, 4.418, 9.694], [3.548, 4.322, 8.485], [1.262, 1.291, 13.255], [1.014, 5.761, 5.616], [2.317, 8.663, 10.208], [7.29, 5.557, 11.954], [2.032, 4.522, 5.914], [4.447, 6.954, 10.99], [6.469, 9.366, 10.001], [0.21, 8.219, 6.12], [8.587, 2.025, 9.512], [8.786, 9.761, 6.963], [3.468, 5.418, 9.602], [6.623, 9.384, 8.388], [3.448, 2.837, 9.133], [7.683, 5.137, 8.794], [3.725, 8.377, 11.005], [4.848, 4.446, 7.516], [6.923, 8.059, 6.038], [3.56, 4.6, 5.263], [10.372, 5.608, 9.406], [4.94, 4.443, 11.784], [0.083, 6.417, 8.027], [1.657, 10.024, 9.539], [8.781, 2.547, 7.988], [7.111, 8.034, 10.629], [2.554, 4.034, 11.367], [2.481, 7.437, 13.346], [3.387, 8.656, 12.619], [0.452, 0.403, 5.86], [0.227, 3.014, 11.636], [10.4, 6.648, 6.417], [6.131, 1.59, 6.541], [0.452, 4.064, 9.329], [6.59, 7.752, 13.24], [1.228, 3.154, 5.466], [1.031, 4.177, 10.88], [7.602, 1.926, 7.1], [0.953, 1.858, 6.427], [0.619, 5.805, 10.867], [5.069, 4.354, 5.909], [8.802, 5.776, 9.758], [4.917, 9.439, 10.582], [7.116, 2.791, 11.626], [2.431, 1.623, 7.036], [10.278, 2.245, 7.481], [0.356, 1.399, 11.944], [8.023, 1.567, 10.951], [3.51, 1.493, 8.228], [5.62, 2.829, 5.589], [5.017, 1.381, 7.694], [7.463, 7.196, 12.022], [6.503, 4.307, 11.314], [8.871, 6.285, 5.93], [3.651, 5.448, 11.248], [0.95, 0.493, 10.653], [7.275, 6.494, 6.272], [2.685, 3.838, 15.217], [9.841, 7.839, 13.54], [2.263, 4.556, 7.527], [8.531, 4.134, 7.856], [7.045, 0.239, 10.751], [10.399, 9.663, 6.793], [6.222, 5.468, 5.517], [3.064, 0.186, 9.038], [0.941, 7.944, 13.306], [7.186, 9.444, 6.853], [9.381, 7.567, 17.425], [4.295, 10.561, 23.579], [2.973, 7.072, 14.824], [9.183, 4.322, 19.893], [9.532, 2.914, 21.577], [7.791, 8.121, 23.533], [7.797, 10.564, 23.581], [6.042, 4.162, 23.161], [5.814, 2.29, 19.022], [7.794, 1.504, 22.056], [9.045, 4.302, 17.854], [7.958, 1.92, 19.887], [4.293, 2.868, 23.528], [2.477, 0.568, 19.116], [4.298, 6.748, 22.055], [9.544, 0.384, 21.767], [4.337, 6.918, 19.998], [4.292, 5.312, 23.587], [3.731, 9.39, 19.458], [2.538, 2.908, 21.576], [0.798, 5.308, 23.591], [9.539, 8.162, 21.576], [6.046, 0.385, 21.764], [0.546, 4.332, 19.804], [2.257, 2.419, 18.216], [0.86, 5.404, 16.61], [2.773, 5.529, 16.123], [8.327, 6.266, 19.895], [2.826, 8.084, 17.346], [6.047, 9.413, 23.153], [6.04, 2.912, 21.573], [5.126, 5.655, 18.522], [7.792, 5.313, 23.591], [2.495, 3.827, 19.5], [6.118, 7.543, 18.239], [0.788, 2.866, 23.532], [9.541, 4.163, 23.166], [5.844, 9.018, 19.449], [6.046, 5.632, 21.771], [4.119, 1.484, 19.964], [7.794, 6.752, 22.061], [0.433, 9.517, 19.145], [4.978, 1.209, 14.495], [2.548, 9.41, 23.154], [0.798, 6.746, 22.058], [9.541, 7.932, 19.336], [2.867, 5.594, 18.436], [2.554, 8.157, 21.569], [7.787, 2.87, 23.534], [4.301, 8.119, 23.527], [9.546, 5.636, 21.779], [2.571, 7.627, 19.274], [4.294, 1.499, 22.054], [9.562, 5.97, 16.386], [0.776, 6.983, 19.955], [6.014, 0.207, 18.482], [0.751, 1.388, 20.021], [0.803, 8.116, 23.525], [4.997, 2.276, 17.287], [2.546, 5.63, 21.768], [9.545, 9.415, 23.159], [2.758, 6.094, 12.497], [8.163, 9.438, 19.556], [0.796, 10.557, 23.584], [9.499, 0.537, 19.368], [5.704, 0.751, 16.241], [4.541, 3.984, 19.554], [2.542, 0.382, 21.765], [0.793, 1.498, 22.058], [2.544, 4.162, 23.161], [4.75, 5.638, 16.634], [6.047, 8.161, 21.569], [7.209, 9.922, 15.198], [6.769, 4.247, 18.458], [1.312, 1.786, 15.865], [9.288, 9.24, 14.149], [3.49, 2.778, 13.302], [7.553, 5.294, 16.391], [6.159, 7.392, 15.647], [4.574, 9.412, 16.298], [2.615, 10.461, 17.172], [7.508, 1.734, 16.728], [9.721, 1.348, 17.574], [7.713, 4.546, 17.498], [9.052, 7.535, 12.171], [5.7, 9.959, 13.08], [3.351, 9.291, 16.902], [9.244, 0.672, 15.431], [8.543, 10.082, 14.912], [8.75, 1.283, 16.588]]}, "run_times": ["melt and quench of 2 cells with the learned potential PET-MAD, 64 runs (162 atoms): 2,868 to 6,389 s each on 4 vCPUs (AMD EPYC).", "r²SCAN relaxation, 128 runs (162 atoms): 114 to 1,656 s each on 16 vCPUs (AMD EPYC, Intel Xeon).", "HSE06 single point, 4 runs (162 atoms): 556 to 766 s each on 16 vCPUs (AMD EPYC, Intel Xeon)."]}